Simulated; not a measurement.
{"title": "the dangling bond of (*Si)(*SiH)₂Si• taking F from CH₃F, on Si(110), with one H on each top Si atom", "sort": "a dangling bond's halogenation", "process": "chemical etching, by neutral molecules or atoms in a vacuum, with no ions, light or solvent", "equation": "(*Si)(*SiH)₂Si• + CH₃F(g) → (*Si)(*SiH)₂SiF + CH₃(g)", "notation": "A star marks an atom that is bound to the rest of the solid, a dot a dangling bond, and (g) one molecule or atom in the gas.", "surface": "Si(110), with one H on each top Si atom. On the reacting Si atom, H was taken off, which leaves a dangling bond.", "molecules": ["CH₃F, fluoromethane"], "series": [{"series": "A dangling bond takes a halogen from a molecule (the surface: Si(110), with one H on each top Si atom; the site: 1; the atom's end groups: none; the atom's bonds to the solid: 3)", "what_changes": "the etchant", "here": "CH₃F"}, {"series": "A dangling bond takes a halogen from a molecule (the etchant: CH₃F; the atom's end groups: none; the atom's bonds to the solid: 3)", "what_changes": "the surface and its site", "here": "Si(110), with one H on each top Si atom; site 1; (*Si)(*SiH)₂Si"}], "method": {"slab": "The slab was cut from the bulk crystal, with 5 atomic layers and an H-capped back. The lowest layer and its H are held. For this record DFT relaxed all but the 24 held atoms of the slab's 83 (Si₆₀H₂₃), in a periodic cell of 11.53 by 10.87 Å at 90° (1.25 nm²) that is 27.5 Å high. The cell's sides and the held atoms' places were set beforehand, with our DFT code, another plane-wave PAW code.", "dft": "Plane-wave PAW DFT in VASP 6.6.1, with a cutoff of 500 eV, a 2×2 mesh of k-points shifted from Γ by 0.5 and 0.5 of a step, Gaussian smearing of 0.01 eV and a dipole correction. Each gas is one molecule in a box, at the same cutoff. The PAW datasets are VASP's C_GW_new, F_GW_new, H_GW and Si, whose projectors are applied in real space on slabs. Structures were converged on r²SCAN+rVV10's own forces, to 0.03 eV/Å unless a doubt says otherwise, by our optimiser, in which a learned potential only chooses the next point. Each energy is then a single point from a fresh start, with its total moment held at a whole number. Where a closed shell on a slab had orbitals that polarise easily, or a narrow gap, a start with opposed moments was tried too, and a triplet if that won, if the gap was narrow or, in r²SCAN+rVV10, if one atom had filled and empty levels close together. A molecule with a small gap was tried at other total moments. Other methods began from r²SCAN+rVV10's moments, and on a slab kept an open shell's total. The lowest state is given, and that search can miss a lower one. The values in HSE06-D3(BJ), rev-vdW-DF2 and RPBE are such single points on r²SCAN+rVV10's structures, and not those methods' own minima or saddles. RPBE has no dispersion term, so can put a state that dispersion binds, as it does a large adsorbed molecule, far too high. Short launches in RPBE start each run, seed its spins, and print the charges of r²SCAN+rVV10's orbitals, which they then hold still. Their energies and forces, of which VASP can warn, aren't used. HSE06's exact exchange is on VASP's coarser grid (PRECFOCK = Fast), which by an estimate puts about 1% of such cases off by 0.02 to 0.05 eV, or over 10% of a small value.", "search": "Paths were searched with the potential PET-MAD (PET-MAD-S 1.6, learned from r²SCAN without spin), with D3(BJ) added. From 1 choice of reacting atoms it relaxed 108 poses with the bonds half made, tried to climb from 14 of them to saddles, and drove the bonds from 10 other starts, and found 14 paths, repeats included. 2 of the lowest paths were then tried in DFT. The record gives one that runs downhill from the gas if there is one, and otherwise the lowest, preferring those without side reactions. Each saddle has a negative curvature in DFT, and was followed down on both sides. A lower path, or another reaction altogether, may exist. Any barrier between the gas and the path's start wasn't searched for in DFT. Beside those counts, a second search from 33 new starts, with another learned potential, offered DFT one further path. The path that is given came from it. The lowest product was also sought by a second search, from new starts.", "clusters": "A value “on a cluster” is the slab's in HSE06-D3(BJ), plus the named method's less HSE06-D3(BJ)'s on CH12FSi4, which is cut from each structure around the reacting atoms, with H on its 7 cut bonds. A gas is its own cluster. Those runs are PySCF's, all-electron and scalar-relativistic (X2C), with density fitting and no counterpoise correction. The functionals are in x2c-TZVPPall with added diffuse functions, and the VV10 and rVV10 terms are evaluated on densities that were converged without them. CCSD(T) is on restricted Hartree–Fock orbitals in x2c-TZVPPall, with a frozen core, and without the empty natural orbitals that MP2 and HSE06 hardly fill. MP2 adds those orbitals and the step to x2c-QZVPPall with diffuse functions, without extrapolating. Whatever the cluster leaves out, such as most of a molecule's binding by dispersion, stays the hybrid's. As a test of the cut, the change from r²SCAN+rVV10 to HSE06-D3(BJ) in the barrier differs by 0.03 eV between cluster and slab, or 4% of that value. In six steps of deposition, ωB97M-V's values on a cluster lay a mean 0.07 eV (6%) from its values on the whole slab in our DFT code, mostly binding more, and 0.19 eV (25%) for one adsorption.", "zero_point_terms": "They are harmonic, from the vibrations of 11 atoms at and around the reacting bonds, with all the others held. DFT's are from central differences of 0.03 Å, which soften the turning of an X–H, so that a free H₂'s or HF's reads up to about 200i cm⁻¹. "}, "known_errors": ["For five abstractions of H from silanes and germane by H or Br atoms in the gas, whose measured activation energies are 0.03 to 0.22 eV, r²SCAN+rVV10 and HSE06-D3(BJ) gave no barrier, and CCSD(T) on r²SCAN+rVV10's paths was 67% too low, so all missed our mark. These checks, and any counts of repeated searches, are from calculations in our DFT code, another code. The quickest 26 of 28 steps that were searched afresh in both codes had the same sort of outcome, though in one a search found only a part of the path. Their r²SCAN+rVV10 barriers and other energies differed by a mean 0.018 eV (under 2%), and by at most 0.05 eV but for two reaction energies (0.13 and 0.28 eV), whose searches probably found different products. The other 2 weren't compared.", "In a random 44 steps with a whole barrier, a harder search from another seed moved that by a mean 0.04 eV (3%), and lowered no highest saddle by over 0.05 eV, but in two it found only a barrier 0.3 or 0.5 eV (5 or 48%) higher. Of eight with a partial or stray path, it lowered one by 1.05 eV (75% of those barriers' mean). Of 11 with no barrier, it gave a saddle in one. ", "Energies are electronic ones, extrapolated to no smearing, with no zero-point, thermal or entropy terms and no spin–orbit coupling. They hold for this slab and coverage, and the slab's size wasn't varied for this case."], "doubts": ["Semilocal DFT spreads an unpaired electron too widely, which usually lowers a radical's barriers, and can remove them."], "reacting_bonds": {"mechanism_searched": "The reacting Si atom takes F from the molecule, whose rest leaves as a radical. Its taking H instead wasn't searched, and may be easier.", "site_and_mechanism": "directly", "bonds_to_form": ["Si49–F88"], "bonds_to_break": ["F88–C84"]}, "outcome": "One saddle was found on the path.", "values": [{"quantity": "barrier", "definition": "The energy of the saddle less that of the adsorbed complex. The path itself starts 0.04 eV above the latter, and no barrier between those two was calculated.", "eV": {"r²SCAN+rVV10": 0.76, "CCSD(T) on a cluster": 1.13, "HSE06-D3(BJ)": 1.0, "rev-vdW-DF2": 0.63, "RPBE": 0.73, "ωB97M-V on a cluster": 1.01}, "agreement": "The slab's 3 methods with dispersion span 0.37 eV, or 49% of r²SCAN+rVV10's value.", "zero_point_term_to_add_eV": {"r²SCAN+rVV10": -0.09}}, {"quantity": "saddle's energy from the gas", "definition": "The energy of the saddle less that of the reactants apart. It's negative where the saddle lies below the gas's level.", "eV": {"r²SCAN+rVV10": 0.58, "CCSD(T) on a cluster": 0.99, "HSE06-D3(BJ)": 0.83, "rev-vdW-DF2": 0.46, "RPBE": 0.83, "ωB97M-V on a cluster": 0.87}, "agreement": "The slab's 3 methods with dispersion agree on the sign, and span 0.37 eV, or 64% of r²SCAN+rVV10's value. RPBE, without dispersion, has the same sign as r²SCAN+rVV10.", "zero_point_term_to_add_eV": {"r²SCAN+rVV10": -0.07}}, {"quantity": "reverse barrier", "definition": "The energy of the saddle less that of the path's end.", "eV": {"r²SCAN+rVV10": 1.72, "CCSD(T) on a cluster": 2.09, "HSE06-D3(BJ)": 1.75, "rev-vdW-DF2": 1.36, "RPBE": 1.53, "ωB97M-V on a cluster": 1.93}, "agreement": "The slab's 3 methods with dispersion span 0.39 eV, or 23% of r²SCAN+rVV10's value.", "zero_point_term_to_add_eV": {"r²SCAN+rVV10": 0.07}}, {"quantity": "largest rise", "definition": "Each method's own largest rise from one state to a later one, between the reactants and the products, among the states that it calculated. In r²SCAN+rVV10 it's from the adsorbed complex to the saddle.", "eV": {"r²SCAN+rVV10": 0.76, "CCSD(T) on a cluster": 1.13, "HSE06-D3(BJ)": 1.0, "rev-vdW-DF2": 0.63, "RPBE": 0.83, "ωB97M-V on a cluster": 1.01}, "agreement": "The slab's 3 methods with dispersion span 0.37 eV, or 49% of r²SCAN+rVV10's value.", "zero_point_term_to_add_eV": {"r²SCAN+rVV10": -0.09}}, {"quantity": "adsorption energy", "definition": "The energy of the adsorbed complex less that of the reactants apart. It's negative where the gas binds, before it reacts. Only places near the reacting sites were searched.", "eV": {"r²SCAN+rVV10": -0.17, "CCSD(T) on a cluster": -0.14, "HSE06-D3(BJ)": -0.16, "rev-vdW-DF2": -0.17, "RPBE": 0.1, "ωB97M-V on a cluster": -0.14}, "agreement": "The slab's 3 methods with dispersion agree on the sign, and span 0.01 eV, or 6% of r²SCAN+rVV10's value. RPBE, without dispersion, has the opposite sign to r²SCAN+rVV10.", "zero_point_term_to_add_eV": {"r²SCAN+rVV10": 0.02}}, {"quantity": "reaction energy", "definition": "The energy of the products apart less that of the reactants apart. It's negative where the step releases energy. The surface after was relaxed from this path's end, and may not be in its lowest form.", "eV": {"r²SCAN+rVV10": -1.03, "CCSD(T) on a cluster": -0.97, "HSE06-D3(BJ)": -0.78, "rev-vdW-DF2": -0.77, "RPBE": -0.73, "ωB97M-V on a cluster": -0.93}, "agreement": "The slab's 3 methods with dispersion agree on the sign, and span 0.26 eV, or 25% of r²SCAN+rVV10's value. RPBE, without dispersion, has the same sign as r²SCAN+rVV10.", "zero_point_term_to_add_eV": {"r²SCAN+rVV10": -0.18}}, {"quantity": "reaction energy before anything leaves", "definition": "The energy of the path's end less that of the reactants apart.", "eV": {"r²SCAN+rVV10": -1.14, "CCSD(T) on a cluster": -1.1, "HSE06-D3(BJ)": -0.92, "rev-vdW-DF2": -0.9, "RPBE": -0.7, "ωB97M-V on a cluster": -1.06}, "agreement": "The slab's 3 methods with dispersion agree on the sign, and span 0.24 eV, or 21% of r²SCAN+rVV10's value. RPBE, without dispersion, has the same sign as r²SCAN+rVV10.", "zero_point_term_to_add_eV": {"r²SCAN+rVV10": -0.14}}, {"quantity": "desorption energy of what leaves", "definition": "The energy of the products apart less that of the path's end. It includes the surface's relaxation afterwards, and no barrier to it was searched for.", "eV": {"r²SCAN+rVV10": 0.11, "CCSD(T) on a cluster": 0.13, "HSE06-D3(BJ)": 0.13, "rev-vdW-DF2": 0.13, "RPBE": -0.04, "ωB97M-V on a cluster": 0.13}, "agreement": "The slab's 3 methods with dispersion agree on the sign, and span 0.02 eV, or 18% of r²SCAN+rVV10's value. RPBE, without dispersion, has the opposite sign to r²SCAN+rVV10.", "zero_point_term_to_add_eV": {"r²SCAN+rVV10": -0.04}}], "rate_constants": {"about": "log₁₀ of rates in s⁻¹ over one saddle at one site, by harmonic transition-state theory. Each takes its method's energies, and r²SCAN+rVV10's quantum vibrations of the atoms that the zero-point terms cover, with those under 50 cm⁻¹ raised to that. The spread is that of the methods with dispersion. It isn't the whole error, since tunnelling, other paths, anharmonic motion and the other atoms' entropy are left out. None is given where a barrier is too low for the theory, or from a molecule that the method binds by under 3kT. They haven't been checked against measurements, and aren't rates of growth or etching.", "tables": [{"of": "From the gas over the saddle. It's for a free site and an ideal gas at 1 Torr, and holds while adsorbed molecules mostly desorb again. None is given where they would mostly fill the site.", "rates": [{"celsius": 25, "log10_per_second": {"r²SCAN+rVV10": -5.8, "CCSD(T) on a cluster": -12.6, "HSE06-D3(BJ)": -10.0, "rev-vdW-DF2": -3.8, "RPBE": -10.0, "ωB97M-V on a cluster": -10.6}, "spread_in_decades": 8.8}, {"celsius": 250, "log10_per_second": {"r²SCAN+rVV10": -1.5, "CCSD(T) on a cluster": -5.4, "HSE06-D3(BJ)": -4.0, "rev-vdW-DF2": -0.4, "RPBE": -4.0, "ωB97M-V on a cluster": -4.3}, "spread_in_decades": 5.0}, {"celsius": 600, "log10_per_second": {"r²SCAN+rVV10": 1.0, "CCSD(T) on a cluster": -1.3, "HSE06-D3(BJ)": -0.5, "rev-vdW-DF2": 1.7, "RPBE": -0.5, "ωB97M-V on a cluster": -0.7}, "spread_in_decades": 3.0}]}, {"of": "From the adsorbed complex over the saddle. The molecule can desorb instead, so this doesn't rank gases by how readily they react.", "rates": [{"celsius": 25, "log10_per_second": {"r²SCAN+rVV10": 1.1, "CCSD(T) on a cluster": -5.2, "HSE06-D3(BJ)": -3.0, "rev-vdW-DF2": 3.2, "RPBE": null, "ωB97M-V on a cluster": -3.1}, "spread_in_decades": 8.4}, {"celsius": 250, "log10_per_second": {"r²SCAN+rVV10": 6.1, "CCSD(T) on a cluster": null, "HSE06-D3(BJ)": 3.8, "rev-vdW-DF2": 7.3, "RPBE": null, "ωB97M-V on a cluster": null}}]}, {"of": "Backwards from the path's end over the saddle. The molecule can desorb instead, so this doesn't rank gases by how readily they react.", "rates": [{"celsius": 25, "log10_per_second": {"r²SCAN+rVV10": null, "CCSD(T) on a cluster": -23.6, "HSE06-D3(BJ)": -17.9, "rev-vdW-DF2": -11.4, "RPBE": null, "ωB97M-V on a cluster": -20.9}}]}]}, "notes": ["A separate search over sites and conformers found no product of this equation alone that lies more than 0.05 eV below this path's."], "states": {"about": "All of these are r²SCAN+rVV10's, unless a key names another method. An atom's number is its place in the cell, and a bonded neighbour is any atom within about 1.3 times the sum of the covalent radii, which at a saddle can be a mere contact. Energies count from the surface before the step, with any arriving gas far away. An imaginary wavenumber is from DFT's curvature along a direction that the optimiser's model gave, so its size is roughly a lower limit. Stiff vibrations are the harmonic ones above 1300 cm⁻¹, of the atoms around the reacting bonds alone. An atom's moment is that within its Voronoi cell. A slab's gap and edges are those of the whole thin slab at its k-points, surface states and underside included, so they aren't the material's own. Those points omit Γ, so they can overstate even the slab's gap, and serve only to compare states. Where a molecule has no bound empty level, its LUMO is a state of its box. The dipole is the whole cell's, and is positive where its positive end is on top. Bader's charges are left out where their basins were doubtful, and on a slab with covalent bonds between like atoms, where their signs can mislead. Hirshfeld's are on another scale, and are usually several times smaller. ", "in_order": [{"state": "the surface before the step", "is": "a minimum", "stiff_vibrations_per_cm": [2150, 2152], "bonded_neighbours_Å": {"Si49": "Si58 2.33, Si56 2.33, Si46 2.33"}, "hirshfeld_charges_e": {"Si49": 0.02}, "moments_muB": {"cell": 1.0, "Si49": 0.66}, "gap_eV": {"r²SCAN+rVV10": 1.21, "HSE06-D3(BJ)": 1.57}, "band_edges_from_the_vacuum_eV": {"r²SCAN+rVV10": {"highest_filled": -5.07, "lowest_empty": -3.87}, "HSE06-D3(BJ)": {"highest_filled": -5.28, "lowest_empty": -3.71}}, "dipole_e_Å": -0.01}, {"state": "the arriving gas", "is": "a molecule of CH₃F", "lengths_Å": {"F88–C84": 1.39}, "stiff_vibrations_per_cm": [1467, 1481, 1483, 3018, 3108, 3110], "bonded_neighbours_Å": {"C84": "H87 1.09, H85 1.09, H86 1.09, F88 1.39", "F88": "C84 1.39"}, "hirshfeld_charges_e": {"C84": 0.0, "F88": -0.14}, "homo_lumo_gap_eV": {"r²SCAN+rVV10": 8.3, "HSE06-D3(BJ)": 9.04}}, {"state": "the adsorbed complex", "is": "a minimum off the path, the lowest that was found with the gas whole, which may lie at another site", "energy_eV": -0.17, "lengths_Å": {"F88–C84": 1.39, "F88–Si50": 3.33, "H87–Si49": 3.17}, "stiff_vibrations_per_cm": [1466, 1472, 1475, 2149, 2152, 3007, 3095, 3112], "bonded_neighbours_Å": {"Si49": "Si56 2.33, Si58 2.33, Si46 2.33", "Si50": "H73 1.49, Si57 2.34, Si55 2.34, Si45 2.36", "C84": "H85 1.09, H86 1.09, H87 1.09, F88 1.39", "H87": "C84 1.09", "F88": "C84 1.39"}, "hirshfeld_charges_e": {"Si49": 0.02, "Si50": 0.07, "C84": 0.0, "H87": 0.02, "F88": -0.12}, "moments_muB": {"cell": 1.0, "Si49": 0.6}, "gap_eV": {"r²SCAN+rVV10": 1.18, "HSE06-D3(BJ)": 1.53}, "dipole_e_Å": 0.09}, {"state": "the path's start", "is": "a minimum", "energy_eV": -0.13, "lengths_Å": {"Si49–F88": 3.61, "F88–C84": 1.39}}, {"state": "the saddle", "is": "a saddle", "energy_eV": 0.58, "lengths_Å": {"Si49–F88": 2.03, "F88–C84": 1.67}, "angles_deg": {"C84–F88–Si49": 174}, "imaginary_wavenumber_per_cm": 719, "stiff_vibrations_per_cm": [1422, 1426, 2137, 2140, 3095, 3250, 3256], "bonded_neighbours_Å": {"Si49": "F88 2.03, Si46 2.32, Si56 2.32, Si58 2.32", "C84": "H85 1.08, H86 1.08, H87 1.08, F88 1.67", "F88": "C84 1.67, Si49 2.03"}, "hirshfeld_charges_e": {"Si49": 0.08, "C84": -0.01, "F88": -0.12}, "moments_muB": {"cell": 1.0, "Si49": 0.36, "C84": 0.23}, "gap_eV": {"r²SCAN+rVV10": 0.9, "HSE06-D3(BJ)": 1.12}, "dipole_e_Å": 0.33}, {"state": "the path's end", "is": "a minimum", "energy_eV": -1.14, "lengths_Å": {"Si49–F88": 1.62, "F88–C84": 3.91}, "stiff_vibrations_per_cm": [1388, 1390, 2144, 2147, 3097, 3279, 3284], "bonded_neighbours_Å": {"Si49": "F88 1.62, Si56 2.35, Si58 2.35, Si46 2.35", "C84": "H87 1.08, H85 1.08, H86 1.08", "F88": "Si49 1.62"}, "hirshfeld_charges_e": {"Si49": 0.18, "C84": -0.11, "F88": -0.19}, "moments_muB": {"cell": 1.0, "C84": 0.71}, "gap_eV": {"r²SCAN+rVV10": 2.08, "HSE06-D3(BJ)": 2.51}, "dipole_e_Å": -0.09}, {"state": "the surface after the step", "is": "a minimum", "lengths_Å": {"Si49–F88": 1.62}, "stiff_vibrations_per_cm": [2147, 2150], "bonded_neighbours_Å": {"Si49": "F88 1.62, Si58 2.34, Si56 2.34, Si46 2.35", "F88": "Si49 1.62"}, "hirshfeld_charges_e": {"Si49": 0.18, "F88": -0.19}, "gap_eV": {"r²SCAN+rVV10": 2.08, "HSE06-D3(BJ)": 2.51}, "band_edges_from_the_vacuum_eV": {"r²SCAN+rVV10": {"highest_filled": -5.45, "lowest_empty": -3.37}, "HSE06-D3(BJ)": {"highest_filled": -5.69, "lowest_empty": -3.18}}, "dipole_e_Å": -0.1}, {"state": "the leaving gas", "is": "a molecule of CH₃", "stiff_vibrations_per_cm": [1394, 1396, 3105, 3289, 3291], "bonded_neighbours_Å": {"C84": "H87 1.08, H86 1.08, H85 1.08"}, "hirshfeld_charges_e": {"C84": -0.12}, "moments_muB": {"molecule": 1.0, "C84": 0.74}, "homo_lumo_gap_eV": {"r²SCAN+rVV10": 3.83, "HSE06-D3(BJ)": 4.4}}]}, "structures": {"about": "Positions in Å of the reacting groups and the atoms that hold them, with the vacuum along +z. The minima and saddles are r²SCAN+rVV10's. The slab is periodic in its plane, so two bonded atoms may be printed a cell apart.", "the path's start": "Si46 5.77 2.71 12.97; Si49 5.77 4.12 14.83; Si56 3.84 5.43 14.88; Si58 7.69 5.42 14.88; C84 5.71 0.81 18.50; H85 5.89 -0.08 17.89; H86 4.70 0.77 18.93; H87 6.45 0.87 19.30; F88 5.81 1.94 17.70", "the saddle": "Si46 5.76 2.72 12.97; Si49 5.76 4.11 14.83; Si56 3.85 5.42 14.87; Si58 7.68 5.42 14.87; C84 5.78 2.18 17.98; H85 5.89 1.15 17.68; H86 4.82 2.46 18.39; H87 6.65 2.63 18.45; F88 5.75 2.97 16.50", "the path's end": "Si46 5.77 2.71 12.95; Si49 5.77 4.09 14.85; Si56 3.84 5.43 14.87; Si58 7.69 5.43 14.87; C84 6.36 0.04 18.47; H85 6.38 -1.04 18.51; H86 5.52 0.55 18.01; H87 7.17 0.61 18.90; F88 5.76 3.14 16.16"}, "run_times": ["search for the step's paths with the learned potential PET-MAD and D3(BJ) (88 atoms): 1,087 s on 16 vCPUs (AMD EPYC).", "starts for a second search with the learned potential PET-MAD and D3(BJ) (88 atoms): 293 s on 8 vCPUs (AMD EPYC).", "searches for saddles and their ends with a learned potential, and not DFT (88 atoms): 41 s on one shared H100.", "single points on a second search's paths with the learned potential PET-MAD and D3(BJ) (88 atoms): 60 s on 4 vCPUs (AMD EPYC).", "search for the lowest product with the learned potential PET-MAD and D3(BJ) (88 atoms): 106 s on 16 vCPUs (Intel Xeon).", "first guesses at the step's saddles with the learned potential PET-MAD and D3(BJ) (88 atoms): 173 s on 16 vCPUs (Intel Xeon).", "relaxations with a learned potential, and not DFT (84 atoms): 14 s on one shared H100.", "checks of the proposed structures with the learned potential PET-MAD and D3(BJ) (88 atoms): 32 s on 8 vCPUs (AMD EPYC).", "single points of a molecule or a capped cluster in HSE06-D3(BJ), ωB97M-V, r²SCAN+rVV10, in a triple-zeta basis, in PySCF, 7 runs (4 to 18 atoms): 17 to 279 s each on 8 vCPUs (AMD EPYC, Intel Xeon).", "CCSD(T) of a molecule or a capped cluster in a triple-zeta basis, with MP2 in a quadruple-zeta one, in PySCF, 4 runs (13 to 18 atoms): 196 to 1,115 s each on 16 vCPUs (AMD EPYC, Intel Xeon).", "CCSD(T) of a molecule or a capped cluster in a triple-zeta basis, with MP2 in a quadruple-zeta one, in PySCF, 3 runs (4 to 14 atoms): 13 to 92 s each on 8 vCPUs (AMD EPYC, Intel Xeon)."]}